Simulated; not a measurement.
{"formula": "NaCa2ReO6", "space_group": "P2_1/c", "property": "refractive index and optical absorption", "method": {"name": "r²SCAN by independent particles, moved to HSE06's gap, without excitons, local fields, phonons or spin–orbit coupling", "program": "dft", "known_error": "In our tests on 54 crystals with direct gaps over 1.2 eV, it missed the refractive index measured below the gap by 3% on average, while Abbe numbers were about a quarter too high, and absorption near the edge was often only half the measured."}, "notes": ["If p, d or f levels of Re form a band edge, spin–orbit coupling mixes them, which can brighten a weak or forbidden transition, though not one that parity forbids.", "The onsets share the error of HSE06's gap. In our tests on 25 oxides of early transition metals to which it gave 2 to 4 eV, HSE06 missed the measured gap, mostly an edge of absorption, by 0.4 eV on average, and was usually too wide.", "Coordinates of k are in the reciprocal axes of the conventional cell.", "The remaining notes are on the crystal's structure and ground state.", "The gap in r²SCAN is typically 20 to 30% too narrow, by our tests."], "caution": "Some of these results are doubtful; see the notes after them.", "values": {"refractive_index_at_long_wavelengths": 2.14, "electronic_permittivity": 4.58, "refractive_index_at_589_nm": 2.24, "refractive_index_at_589_nm_by_polarisation": {"at 8° from c": 2.21, "along b": 2.26, "nearly perpendicular to the bc plane": 2.26}, "birefringence_at_long_wavelengths": 0.042, "birefringence_at_589_nm": 0.052, "abbe_number": 15, "onset_of_direct_absorption_at_1_per_μm_eV": 3.85, "onset_above_band_gap_eV": 0.23, "onset_of_direct_absorption_at_10_per_μm_eV": 4.11, "direct_absorption_at_589_nm_per_μm": 0, "efficiency_of_an_ideal_solar_cell_0.5_μm_thick_by_direct_absorption_percent": 0.2}, "structure": {"cell": {"a": 5.45, "b": 5.799, "c": 9.473, "beta": 123.9}, "sites": [["Na", "2a", 0, 0, 0], ["Ca", "4e", 0.221, 0.0671, 0.7419], ["Re", "2d", 0.5, 0, 0.5], ["O", "4e", 0.1705, 0.1712, 0.4518], ["O", "4e", 0.2669, 0.7311, 0.4255], ["O", "4e", 0.3981, 0.0559, 0.2785]], "relaxed_in": "r²SCAN", "starting_structure": "a calculated one from the Alexandria database"}, "ground_state": {"method": "r²SCAN", "program": "dft", "energy_above_hull_meV_per_atom": 0, "magnetic_order": "none"}, "notes_on_the_results": {"notes": ["Every transition is moved up by 1.00 eV, which makes the least direct gap 3.75 eV, as in HSE06. The band gap in HSE06 is 3.62 eV, and without phonons nothing is absorbed between the two.", "The transition across r²SCAN's least direct gap, at the zone-boundary point k = (0.5, 0, 0), is forbidden or nearly so: its Kane energy 2|p|²/m is under 0.01 eV. The first transition at that point whose mean Kane energy is 1 eV or more lies 0.50 eV higher.", "The polarisations' onsets lie close together: their spread, from where one reaches 1 per μm to where all do, is 0.02 eV.", "Up to 11 eV, the mean ε₂, smoothed by 0.1 eV, has peaks of 9.8 at 4.5 eV, 8.6 at 5.1 eV, 3.2 at 6.4 eV and 5.5 at 9.7 eV.", "Spin–orbit coupling, which is left out, narrows the least direct gap by 0.08 eV, and may move the onsets by as much."]}, "run_times": {"this_property": ["HSE06 single point with band energies (20 atoms, 36 k-points, bands at 8 k-points): 35 s on 16 vCPUs (Intel Xeon).", "r²SCAN single point with independent-particle optics (20 atoms, 72 k-points, 36-point k-mesh for the optics, 166 bands, k·p interpolation between the k-points): 1.9 min on 4 vCPUs (Intel Xeon).", "r²SCAN single point with independent-particle optics (20 atoms, 72 k-points, 1 k-point for the optics, 61 empty bands): 36 s on 4 vCPUs (Intel Xeon).", "Together these used 19 vCPU-minutes."]}}